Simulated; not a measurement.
{"formula": "RbCdCl3", "space_group": "Pnma", "property": "large polarons", "method": {"name": "r²SCAN+rVV10, by Fröhlich's model and Feynman's solution of it, from the band masses, the Born charges and the vibrations at Γ, with the response to a field in r²SCAN", "program": "dft", "known_error": "In our tests on six simple semiconductors and halides, the electrons' coupling lay within 20% of the value that follows from measurements in five (listed by Devreese, arXiv:cond-mat/0004497) and was half of it in CuCl (whose measured phonon we took from memory), and holes, edges of d or f bands and compounds of Pb, Bi or Po weren't tested."}, "notes": ["Masses are in electron masses, at the polar phonons' energy from each band edge, and α is the Fröhlich coupling. The model leaves out short-range forces, which can trap a carrier whatever its α.", "Here k is in the reciprocal vectors of the cell that is given.", "The remaining notes are on the crystal's structure and ground state.", "The gap of a halide in r²SCAN+rVV10 is typically 25 to 35% too narrow, by our tests."], "caution": "The crystal's structure or ground state is in some doubt; see the notes after the results.", "structure": {"cell": {"a": 8.882, "b": 4.017, "c": 14.893}, "sites": [["Rb", "4c", 0.0745, 0.25, 0.1736], ["Cd", "4c", 0.334, 0.25, 0.9434], ["Cl", "4c", 0.2125, 0.25, 0.7909], ["Cl", "4c", 0.331, 0.25, 0.5043], ["Cl", "4c", 0.4737, 0.25, 0.1012]], "relaxed_in": "r²SCAN+rVV10", "starting_structure": "a measured one from the Crystallography Open Database"}, "values": {"electron_frohlich_coupling": 2.92, "electron_polaron_binding_meV": 72, "electron_polaron_mass_m_e": 0.8, "hole_frohlich_coupling": null, "hole_polaron_binding_meV": null, "hole_polaron_mass_m_e": null, "mean_longitudinal_polar_phonon_meV": 24}, "ground_state": {"method": "r²SCAN+rVV10", "program": "dft", "energy_above_hull_meV_per_atom": 0, "magnetic_order": "none"}, "notes_on_the_results": {"notes": ["ε∞ is 2.98 and ε₀ is 6.57, and 1/ε∞ − 1/ε₀, as a mean over directions, is 0.183. The longitudinal polar modes that screen most lie between 16 and 31 meV.", "Electrons, at Γ: the conductivity mass is 0.43, and α uses ⟨√m⟩² = 0.43. Summed over the polar modes, α is 2.92, and with a mean phonon of 24 meV the length √(ħ/2mω) is 19.3 Å. The polaron is bound by 72.1 meV, and its mass is 0.80.", "Holes, at a point near k = (0, 0.2, 0.44): the conductivity mass is 2.7, and α uses ⟨√m⟩² = 2.4, over 2 bands. Summed over the polar modes, α is 6.81, and with a mean phonon of 24 meV the length √(ħ/2mω) is 8.2 Å. The polaron is bound by 186 meV, and its mass is 49. With the band's anisotropy, the coupling adds to the polaron's mass, to first order, as α = 8.23 would in a round band. The bands' mixing, which is left out, would make the polaron heavier. By direction and band, the masses run from about 0.93 to 10 or more, so one mass stands for them only roughly. The polaron's binding and mass are unsure, since so strongly coupled a carrier may well trap itself and hop, which a large polaron's model doesn't describe. None of these numbers for the holes counts as a value, since in r²SCAN+rVV10 another valley at a point near k = (0.42, 0, 0), or a flat stretch of the band, lies within 0.05 eV of their edge, and the model leaves that out.", "Each band within 0.12 eV of an edge is calculated out to 0.4 Å⁻¹ from it, and interpolated smoothly between the calculated directions. The conductivity mass is from the carriers' mean squared speed in those bands, by Boltzmann's weights. Their kT is set to two fifths of the phonons' energy, so that a parabolic band's current would be carried at that energy.", "For the coupling and the range of masses, a band is taken as a parabola in each direction, which understates α and the polaron's mass where it flattens further out. Where it doesn't reach the phonons' energy, the parabola is fitted where it comes nearest to that, and is rough. In the coupling, a split-off band counts by its Boltzmann factor at 300 K, or is left out if it's over 0.04 eV away and flat in some direction. A polaron's mass is the conductivity mass times the factor that Feynman's whole solution gives for the ellipsoid that best fits its band.", "The remaining notes are on the crystal's structure and ground state.", "Learned potentials relaxed some other structures of this formula and put them higher, and DFT didn't calculate them, so one may still be lower."]}, "run_times": {"this_property": ["r²SCAN+rVV10 finite-difference Γ-point phonons with their ground state (20 atoms, 20 k-points): 56 s on 16 vCPUs (AMD EPYC).", "r²SCAN DFPT permittivity and Born charges with their ground state (20 atoms, 20 k-points, further k-points of its own for the field's response): 18 s on 16 vCPUs (AMD EPYC).", "r²SCAN+rVV10 single point with band energies, 3 runs (20 atoms, 20 k-points): from 10 s (bands at 10 k-points) to 31 s (bands at 204 k-points) on 16 vCPUs, summing to 54 s.", "r²SCAN+rVV10 single point with band energies, 2 runs (20 atoms, 20 k-points): 10 s (bands at 1 k-point) and 11 s (bands at 5 k-points) on 4 vCPUs (AMD EPYC).", "Together these used 36 vCPU-minutes."]}}